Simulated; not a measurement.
{"formula": "Ti2V(PO4)3", "space_group": "R-3c", "property": "lattice thermal conductivity", "of": {"temperature_K": 300}, "method": {"name": "harmonic phonons by finite displacements in r²SCAN+U", "program": "Our DFT code for the forces and phonopy 4.13 for the interpolation, with our own scripts for the force constants and sums", "known_error": "In our tests of r²SCAN, 11 of 136 crystals with a measured structure had an imaginary mode, and in 7 crystals whose lowest mode was at 20i to 73i cm⁻¹, VASP's lay within 9 cm⁻¹ of it."}, "notes": ["The remaining notes are on the crystal's structure and ground state.", "In our tests on oxides, the gap in r²SCAN with a U missed measured ones by 0.5 eV on average, and was about as often too wide as too narrow.", "r²SCAN+U can choose the wrong magnetic order, or give one to a crystal that really has none."], "caution": "Some of these results are doubtful; see the notes after them.", "values": {"conductivity_W_per_m_K": null}, "structure": {"cell": {"a": 8.616, "c": 20.692}, "sites": [["Ti", "12c", 0, 0, 0.1436], ["V", "6b", 0, 0, 0], ["P", "18e", 0.2939, 0, 0.25], ["O", "36f", 0.0062, 0.1964, 0.3105], ["O", "36f", 0.0185, 0.1847, 0.9235]], "relaxed_in": "r²SCAN+U (U = 1.4 eV on Ti and 1 eV on V)", "starting_structure": "a calculated one from the Materials Project"}, "ground_state": {"method": "r²SCAN+U", "program": "our DFT code", "energy_above_hull_meV_per_atom": 15, "magnetic_order": "ferrimagnetic", "kind_of_order_is_decided_in_this_method": false}, "notes_on_the_results": {"notes": ["No conductivity was calculated, since the Boltzmann equation needs every phonon to be real.", "With so small a gap the electrons are smeared by 0.15 eV, as a metal's are, which can put some of them across it.", "There are imaginary modes at 4 of the 4 wavevectors that were calculated. The lowest calculated mode is 309i cm⁻¹ at Γ. It has 90% of its kinetic energy on O. O moves furthest. So the crystal, as calculated, would distort at 0 K.", "The remaining notes are on the crystal's structure and ground state.", "The magnetic order is undecided, since the lowest states are too close to rank with confidence."]}, "run_times": {"this_property": ["Our DFT code, r²SCAN+U single point, 86 runs (spin-polarised): from 51 s (36 atoms, 128 k-points) to 15 min (72 atoms, 64 k-points) on 16 vCPUs, summing to 8.6 h.", "phonopy, phonon spectrum and thermal properties from given force constants (36 atoms): 2 s on 4 vCPUs (AMD EPYC).", "phonopy, phonon density of states from given force constants (36 atoms): 2 s on 4 vCPUs (AMD EPYC).", "Together these used 137 vCPU-hours."]}}